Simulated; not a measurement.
{"formula": "YVRu2", "space_group": "P4/mmm", "property": "relaxed structure and formation energy", "method": {"name": "r²SCAN", "program": "dft", "known_error": "On magnetic metals in our tests, it missed measured formation enthalpies by 0.08 eV per atom and volumes by 2% on average. Its competing phases and elements may have used any of our builds. Put on one zero, their energies agreed within 0.13 meV per atom in nine of ten, but about one magnetic run in fifty ended in another state."}, "notes": ["A learned potential took the relaxation's first steps, and DFT finished it. No distortion of lower symmetry was looked for, except any that an order of spins or orbitals brings, so the crystal may be unstable against one.", "The hull is built from a list of measured and predicted phases of these elements, in the same method. Most of those were relaxed by a learned potential and then loosely by DFT, which in a few left the potential's cell as it was.", "In our tests the cohesive energies of 22 transition metals missed by 0.4 eV per atom on average, and a compound carries its elements' errors in proportion.", "The states at the Fermi level are averaged over about 0.1 eV.", "The formation energy is relative to hcp Y (ferromagnetic in r²SCAN, unlike the real metal; the moments lower that metal by about 40 meV per Y atom), bcc V and hcp Ru."], "caution": "Some of these results are doubtful; see the notes after them.", "values": {"formation_energy_eV_per_atom": -0.261, "energy_above_hull_meV_per_atom": 84, "cohesive_energy_eV_per_atom": 5.61, "band_gap_eV": 0.0, "states_at_fermi_level_per_eV_per_atom": 0.65, "unenhanced_sommerfeld_coefficient_mJ_per_K2_per_mol_of_atoms": 1.53, "density_g_per_cm3": 8.69, "volume_Å3_per_atom": 16.35, "magnetic_order": "ferromagnetic", "kind_of_order_is_decided_in_this_method": false, "net_moment_μB_per_formula_unit": 0.24, "dimensions_of_bonding": 3, "is_polar": false, "nearest_neighbours_Å": {"V–Ru": 2.6, "Y–Ru": 2.97}, "neighbours": {"Y": "8 Ru at 2.97 Å, 4 Y at 3.11 Å and 2 V at 3.39 Å", "V": "8 Ru at 2.60 Å, 4 V at 3.11 Å and 2 Y at 3.39 Å", "Ru": "4 V at 2.60 Å, 5 Ru (1 at 2.78 and 4 at 3.11 Å) and 4 Y at 2.97 Å"}, "lowest_mixture_of_other_formulas": [{"formula": "Y2VRu3", "space_group": "P6_3/mmc", "share_of_atoms": 0.562, "formation_energy_eV_per_atom": -0.346, "structure_is_by_analogy": true}, {"formula": "V5Ru3", "space_group": "Cmmm", "share_of_atoms": 0.25, "formation_energy_eV_per_atom": -0.367, "structure_is_from": "Alexandria"}, {"formula": "YRu2", "space_group": "P6_3/mmc", "share_of_atoms": 0.188, "formation_energy_eV_per_atom": -0.314, "structure_is_from": "the Materials Project"}], "energy_above_that_mixture_meV_per_atom": 84}, "structure": {"cell": {"a": 3.105, "c": 6.78}, "sites": [["Y", "1a", 0, 0, 0], ["V", "1b", 0, 0, 0.5], ["Ru", "2h", 0.5, 0.5, 0.2949]], "relaxed_in": "r²SCAN", "before_relaxation": {"source": "a calculated one from the Alexandria database", "space_group": "P4/mmm", "cell": {"a": 3.134, "c": 6.78}, "sites": [["Y", "1a", 0, 0, 0], ["V", "1b", 0, 0, 0.5], ["Ru", "2h", 0.5, 0.5, 0.2933]]}}, "notes_on_the_results": {"notes": ["Another structure of this formula, one built by analogy in space group Fm-3m, lies 108 meV per atom above the crystal.", "The magnetic order is undecided, since the lowest states are too close to rank with confidence. DFT often gives a metal weak moments that the real one lacks, so this one's may not be real."]}, "run_times": {"relaxation_and_ground_state": ["The learned potential PET-OMat, first guess at the structure, which DFT may not use (4 atoms): 9 s on 4 vCPUs (AMD EPYC).", "r²SCAN single point, 9 runs: from 5 s (4 atoms, 486 k-points, light settings) to 49 s (8 atoms, 256 k-points, spin-polarised, light settings) on 4 vCPUs, summing to 3.5 min.", "r²SCAN relaxation, 2 runs (4 atoms, 576 k-points, spin-polarised, 6 steps): 13 to 25 s each on 4 vCPUs.", "r²SCAN relaxation, 2 runs (4 atoms, 3,150 k-points, 5 steps): 7 s and 21 s (spin-polarised) on 16 vCPUs (AMD EPYC).", "r²SCAN single point with band energies (4 atoms, 3,150 k-points, bands at 288 k-points, spin-polarised): 10 s on 16 vCPUs (AMD EPYC).", "Together these used 27 vCPU-minutes."]}}